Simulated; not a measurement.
{"material": "amorphous Lu₀.₉Ti₀.₁O₁.₅₅ on GaN", "family": "amorphous insulators on GaN and silicon carbide", "design": {"channel": "GaN", "host": "Lu", "guest": "Ti", "share": 0.1, "nitrogen": 0}, "what": "one cell of amorphous Lu₀.₉Ti₀.₁O₁.₅₅", "formula": "Lu36Ti4O62", "method": "Quenched from the melt with the learned potential PET-MAD, which also gave the vibrations, and relaxed with its cell in r²SCAN (our DFT code). The gap with vibrations is from one snapshot, so its difference from the gap at rest is noisy. A gap is at Γ. It passes over one filled level for every 20 anions, and up to as many empty ones that are spread over fewer than ten atoms. The optical permittivity is from r²SCAN in VASP.", "check_against_measurements": {"summary": "Barriers for holes were compared with 18 photoemission values from three groups, mostly of simple oxides on GaN. A change of insulator within one group's values was 0.63 eV off, against 1.03 eV for predicting no change, but among the metal oxides alone it was hardly better than predicting no change. Barriers for electrons failed the same check (1.6 eV off, no better than no change), and oxynitrides, the interface's own dipole and the other properties are unchecked.", "properties": {"barrier for holes": {"bar": "missed, with an error in a change of 0.63 eV, where 0.5 was allowed and predicting no change gives 1.03", "least_change_taken_as_resolved": "0.65 eV"}}, "failed": {"barrier for electrons": "an error in a change of 1.63 eV, against a bar of 0.50 and 1.60 for predicting no change"}}, "known_limit": "Against 12 measured cases on GaN and SiC, ten of this method's conduction edges were within about 0.8 eV, as often high as low. MgO's was about 3 eV too low, and that of an oxide of Al and Ti 1.5 eV too high. So a change in the barrier for electrons between insulators was no better than predicting none.", "caveats": ["By our own rule, a cell is partly crystallised if its cations' strongest Bragg peak is over half a perfect crystal's. Glassy ones have 0.15 to 0.4 of it, and some lie between.", "The hybrid's gaps of these glasses can miss those of real films by about 2 eV either way. Silica's is 9.9 eV against a measured 8.9 (Afanas'ev and Stesmans, 2000), and MgO's barriers on GaN are 2.3 eV for holes and 0.1 for electrons, against a measured 1.2 and 2.8 (Supardan and colleagues, 2019)."], "quench_ps": 13.8, "partly_crystallised": false, "density_g_cm3": 8.802, "optical_permittivity_zz": 3.841, "gap_ev": {"r2scan": 3.762, "hse06": 5.082, "dielectric_dependent_pbe0": 5.934, "dielectric_dependent_pbe0_with_vibrations": 5.829}, "cations": {"Lu": {"anions_around": 6.111, "median_bond_angstrom": 2.237}, "Ti": {"anions_around": 5.0, "median_bond_angstrom": 1.895}}, "largest_force_left_ev_angstrom": 0.027, "structure_from_learned_potential": {"lattice_angstrom": [[11.215, 0.0, 0.0], [0.0, 11.215, 0.0], [0.0, 0.0, 11.215]], "sites_fractional": [["Lu", 0.6366, 0.9045, 0.7061], ["Lu", 0.9504, 0.8442, 0.532], ["O", 0.8368, 0.861, 0.6852], ["Lu", 0.8851, 0.0132, 0.7943], ["Lu", 0.9745, 0.7854, 0.2274], ["O", 0.0846, 0.2733, 0.0838], ["O", 0.5579, 0.8247, 0.327], ["Lu", 0.0868, 0.9276, 0.9895], ["O", 0.5885, 0.4503, 0.9657], ["O", 0.48, 0.0183, 0.0423], ["Lu", 0.0948, 0.2052, 0.8364], ["O", 0.2376, 0.886, 0.8814], ["O", 0.6984, 0.2092, 0.0062], ["Lu", 0.8907, 0.2054, 0.0665], ["Lu", 0.0417, 0.4489, 0.9896], ["Lu", 0.1179, 0.4995, 0.7109], ["Lu", 0.9194, 0.7016, 0.7948], ["Ti", 0.5012, 0.4106, 0.0944], ["O", 0.5142, 0.2527, 0.7623], ["O", 0.2916, 0.4998, 0.624], ["Lu", 0.629, 0.2079, 0.6164], ["O", 0.9356, 0.3171, 0.8456], ["O", 0.0375, 0.7308, 0.3952], ["O", 0.4256, 0.6967, 0.8193], ["O", 0.4581, 0.0723, 0.3056], ["Ti", 0.9142, 0.3033, 0.6684], ["O", 0.8592, 0.6917, 0.1246], ["O", 0.1914, 0.3769, 0.8818], ["Lu", 0.3586, 0.9572, 0.1791], ["O", 0.4001, 0.5312, 0.1211], ["Lu", 0.7324, 0.5123, 0.6367], ["Lu", 0.7628, 0.5378, 0.1659], ["O", 0.3685, 0.3654, 0.3281], ["Lu", 0.9653, 0.5667, 0.4696], ["Lu", 0.3446, 0.1932, 0.4068], ["O", 0.2437, 0.958, 0.3343], ["O", 0.0536, 0.5899, 0.8662], ["O", 0.6661, 0.609, 0.3221], ["O", 0.1242, 0.9175, 0.5663], ["Lu", 0.4335, 0.65, 0.6323], ["Lu", 0.543, 0.1169, 0.8861], ["O", 0.4709, 0.2839, 0.5281], ["O", 0.6989, 0.0677, 0.788], ["O", 0.7962, 0.6526, 0.5206], ["Lu", 0.0756, 0.1202, 0.5488], ["O", 0.0941, 0.2939, 0.6659], ["O", 0.7504, 0.3317, 0.7091], ["O", 0.9786, 0.0112, 0.4159], ["O", 0.1581, 0.2085, 0.3649], ["O", 0.1123, 0.5091, 0.1552], ["Lu", 0.2901, 0.5086, 0.4208], ["O", 0.8958, 0.1418, 0.6506], ["Lu", 0.0628, 0.3592, 0.273], ["Lu", 0.2126, 0.8094, 0.4392], ["O", 0.4624, 0.9726, 0.7774], ["O", 0.1262, 0.7951, 0.1216], ["Lu", 0.3452, 0.288, 0.6931], ["O", 0.6061, 0.03, 0.5549], ["O", 0.9317, 0.4672, 0.6316], ["Lu", 0.5467, 0.414, 0.3966], ["O", 0.5665, 0.5428, 0.7045], ["O", 0.4451, 0.2592, 0.0722], ["O", 0.1114, 0.4641, 0.4237], ["O", 0.3532, 0.8306, 0.5659], ["O", 0.7088, 0.3701, 0.4868], ["O", 0.4698, 0.5726, 0.4511], ["O", 0.9237, 0.2045, 0.2535], ["Lu", 0.0946, 0.0645, 0.262], ["Lu", 0.4851, 0.9298, 0.4608], ["Lu", 0.8183, 0.0227, 0.3068], ["Ti", 0.6869, 0.7369, 0.423], ["O", 0.9779, 0.0906, 0.9478], ["O", 0.8799, 0.4469, 0.3121], ["O", 0.6387, 0.8163, 0.8848], ["O", 0.8088, 0.8395, 0.374], ["O", 0.858, 0.4056, 0.0527], ["O", 0.6283, 0.6684, 0.0823], ["O", 0.0823, 0.0434, 0.7427], ["O", 0.5917, 0.7805, 0.558], ["O", 0.2811, 0.1342, 0.5841], ["Lu", 0.746, 0.3683, 0.8965], ["Lu", 0.4198, 0.8518, 0.9218], ["Lu", 0.5912, 0.625, 0.8809], ["Lu", 0.4992, 0.6763, 0.2273], ["O", 0.714, 0.9885, 0.1492], ["O", 0.2869, 0.1618, 0.847], ["O", 0.0304, 0.6759, 0.6307], ["O", 0.706, 0.1819, 0.3286], ["O", 0.2899, 0.6702, 0.314], ["O", 0.6122, 0.3983, 0.2121], ["Lu", 0.747, 0.8295, 0.0424], ["Lu", 0.5929, 0.1341, 0.1668], ["O", 0.9146, 0.8509, 0.9202], ["O", 0.3874, 0.784, 0.1071], ["Lu", 0.2611, 0.97, 0.7089], ["Ti", 0.8187, 0.3017, 0.3758], ["Lu", 0.2396, 0.6476, 0.133], ["Lu", 0.2664, 0.2284, 0.0227], ["O", 0.2137, 0.0569, 0.1021], ["O", 0.9559, 0.9647, 0.1728], ["O", 0.7764, 0.5725, 0.8222], ["O", 0.9317, 0.2736, 0.481]]}, "structure_after_r2scan": {"lattice_angstrom": [[11.416, -0.164, 0.251], [-0.164, 11.089, 0.018], [0.251, 0.018, 11.159]], "sites_fractional": [["Lu", 0.6454, 0.9024, 0.7041], ["Lu", 0.9509, 0.8516, 0.5344], ["O", 0.8375, 0.8548, 0.6919], ["Lu", 0.8823, 0.0013, 0.8104], ["Lu", 0.9785, 0.7983, 0.2286], ["O", 0.1008, 0.2679, 0.1067], ["O", 0.5781, 0.8242, 0.3242], ["Lu", 0.0958, 0.9292, 0.9767], ["O", 0.5863, 0.4415, 0.957], ["O", 0.4844, 0.0202, 0.0409], ["Lu", 0.0849, 0.1926, 0.8189], ["O", 0.256, 0.8734, 0.8884], ["O", 0.6881, 0.2101, 0.0025], ["Lu", 0.8571, 0.1762, 0.0847], ["Lu", 0.0418, 0.4371, 0.99], ["Lu", 0.1146, 0.4945, 0.7055], ["Lu", 0.9209, 0.6963, 0.799], ["Ti", 0.4978, 0.4107, 0.0924], ["O", 0.5057, 0.2466, 0.753], ["O", 0.2925, 0.5025, 0.6221], ["Lu", 0.6236, 0.2107, 0.6047], ["O", 0.943, 0.3316, 0.8372], ["O", 0.0417, 0.7437, 0.3952], ["O", 0.436, 0.692, 0.8199], ["O", 0.4541, 0.0618, 0.3037], ["Ti", 0.9146, 0.3, 0.6702], ["O", 0.8556, 0.6985, 0.1417], ["O", 0.1867, 0.3652, 0.8797], ["Lu", 0.3437, 0.96, 0.1686], ["O", 0.4, 0.5328, 0.1224], ["Lu", 0.7351, 0.5036, 0.6358], ["Lu", 0.7648, 0.5348, 0.1727], ["O", 0.368, 0.3687, 0.3311], ["Lu", 0.9679, 0.5763, 0.4692], ["Lu", 0.3374, 0.1887, 0.3974], ["O", 0.2275, 0.9822, 0.3256], ["O", 0.0484, 0.5821, 0.8665], ["O", 0.6631, 0.5988, 0.327], ["O", 0.1207, 0.9307, 0.57], ["Lu", 0.4366, 0.6516, 0.631], ["Lu", 0.5521, 0.1202, 0.8805], ["O", 0.468, 0.2732, 0.5178], ["O", 0.7065, 0.0671, 0.783], ["O", 0.7954, 0.6484, 0.5204], ["Lu", 0.0815, 0.1253, 0.5311], ["O", 0.1038, 0.3, 0.6524], ["O", 0.7532, 0.3179, 0.711], ["O", 0.9731, 0.016, 0.4159], ["O", 0.1513, 0.2201, 0.3664], ["O", 0.1074, 0.5173, 0.1494], ["Lu", 0.2877, 0.5127, 0.4214], ["O", 0.9484, 0.1341, 0.6841], ["Lu", 0.058, 0.3697, 0.2722], ["Lu", 0.2126, 0.8289, 0.4358], ["O", 0.4744, 0.9713, 0.7727], ["O", 0.1356, 0.8049, 0.1238], ["Lu", 0.3413, 0.2846, 0.6836], ["O", 0.6324, 0.0286, 0.5399], ["O", 0.9339, 0.4618, 0.6248], ["Lu", 0.5432, 0.4189, 0.3938], ["O", 0.5703, 0.5456, 0.6941], ["O", 0.4334, 0.2589, 0.0731], ["O", 0.1095, 0.4723, 0.4226], ["O", 0.3536, 0.8387, 0.5584], ["O", 0.6956, 0.3727, 0.4894], ["O", 0.4641, 0.5825, 0.4409], ["O", 0.9185, 0.2116, 0.2644], ["Lu", 0.0887, 0.0907, 0.2391], ["Lu", 0.5002, 0.9306, 0.4575], ["Lu", 0.8111, 0.0261, 0.3256], ["Ti", 0.6898, 0.7307, 0.425], ["O", 0.9631, 0.1038, 0.9541], ["O", 0.8797, 0.4509, 0.3223], ["O", 0.6452, 0.8161, 0.8897], ["O", 0.8124, 0.8384, 0.3796], ["O", 0.8574, 0.394, 0.0612], ["O", 0.6332, 0.6585, 0.085], ["O", 0.0877, 0.9968, 0.7943], ["O", 0.5918, 0.7799, 0.5576], ["O", 0.2753, 0.1316, 0.5765], ["Lu", 0.7569, 0.3701, 0.9013], ["Lu", 0.432, 0.8494, 0.9212], ["Lu", 0.5948, 0.6203, 0.8791], ["Lu", 0.4986, 0.6764, 0.2339], ["O", 0.7281, 0.0131, 0.1466], ["O", 0.2758, 0.1532, 0.8269], ["O", 0.0275, 0.6781, 0.6313], ["O", 0.6977, 0.1893, 0.3249], ["O", 0.289, 0.6804, 0.316], ["O", 0.6061, 0.3931, 0.2068], ["Lu", 0.7459, 0.8279, 0.0523], ["Lu", 0.584, 0.1381, 0.1675], ["O", 0.91, 0.8437, 0.9323], ["O", 0.3969, 0.7866, 0.1113], ["Lu", 0.2626, 0.9696, 0.7161], ["Ti", 0.8108, 0.302, 0.3797], ["Lu", 0.2417, 0.6534, 0.1351], ["Lu", 0.2633, 0.2326, 0.0052], ["O", 0.211, 0.0576, 0.0827], ["O", 0.9499, 0.9768, 0.1755], ["O", 0.7763, 0.5656, 0.822], ["O", 0.8941, 0.249, 0.4992]]}, "run_times": ["r²SCAN and HSE06 on the channel's crystal in our DFT code (4 atoms): 11 s on 16 vCPUs (Intel Xeon).", "melt, quench and vibrations of the glass with PET-MAD, 6 runs (102 atoms): 1,221 to 1,552 s each on 4 vCPUs (AMD EPYC, Intel Xeon).", "r²SCAN relaxation of the glass in our DFT code, 6 runs (102 atoms): 172 to 1,055 s each on 16 vCPUs (AMD EPYC, Intel Xeon).", "levels of the glass in our DFT code, once with HSE06 and twice with dielectric-dependent PBE0, 6 runs (102 atoms): 502 to 1,461 s each on 16 vCPUs (AMD EPYC, Intel Xeon).", "melt and quench of the insulator on the channel with PET-MAD, 10 runs (279 atoms): 645 to 2,019 s each on 16 vCPUs (AMD EPYC, Intel Xeon).", "r²SCAN relaxation of the stack in our DFT code, 10 runs (369 atoms): 510 to 1,086 s each on 16 vCPUs (AMD EPYC, Intel Xeon)."]}